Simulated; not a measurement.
{"series": "Core levels after adsorption of the compounds MCp2 on bare Si(100), with buckled dimers (p(2×2))", "what_changes": "the central atom M", "about": "These values are gathered from the members' own records, and the series may have further members that aren't given here. A pair of members is compared in the methods that have both. The methods disagree on it if two put it in opposite orders, each by more than any stated margin, and it's otherwise too close to tell if one is within that margin. Signs are counted likewise. A percentage is null where the mean size is within the margin. Agreement between methods doesn't show that they're right.", "quantities": [{"quantity": "shift of the named atom's line from the free molecule's, in eV", "methods_and_checks": ["Plane-wave PAW DFT in VASP 6.6.1, as the difference of total energies with and without a core hole, corrected on a surface for the hole's periodic images. Each functional takes the same structure, which r²SCAN+rVV10 in our DFT code relaxed, mostly from a learned potential's proposal. Each element's binding energies are tied to one measured line, so the functionals' agreement on their size shows little, and it's their changes between members that test them. The runs have a frozen core, and on our test molecules r²SCAN's 2p shifts of Al, Si, P and S were on average 6 to 7% larger than all-electron PySCF's, by up to 0.6 eV, and some metals' were off by as large a share or more. A small shift whose initial- and final-state parts nearly cancel can be off by a larger one. A member with unlike atoms of an element gives the sort that its note names. Unless the quantity names an element, that atom can be of another element from one member to the next, as the one that binds comes first. Outside metals each face has its own zero, its vacuum level, so a change of binding energy between faces includes that of their potentials, and spectra wouldn't show it as it stands. Members can differ in their site and coverage, and their own records have the known errors."], "members": [{"member": "MgCp2", "note": "2p3/2 of Mg in MgCp2, bonded to 4 C, and to 2 Si of the surface; counted from free MgCp2's Mg bonded to 10 C; its own record has a doubt; its sort is unchecked against measurements", "r²SCAN": -0.53, "HSE06": -0.47, "PBEsol": -0.69}, {"member": "RuCp2", "note": "3d5/2 of Ru in RuCp2, bonded to 9 C, and to Si of the surface; counted from free RuCp2's Ru bonded to 10 C; its own record has a doubt; its sort is unchecked against measurements", "r²SCAN": 0.04, "HSE06": 0.0, "PBEsol": -0.09}], "agreement": {"margin": 0.1, "all methods": {"on_each_member's_sign": {"agree": 1, "disagree": 0, "too_close_to_tell": 1}, "on_each_pair's_order": {"agree": 1, "disagree": 0}}, "HSE06 against r²SCAN": {"on_each_member's_sign": {"agree": 1, "disagree": 0, "too_close_to_tell": 1}, "on_each_pair's_order": {"agree": 1, "disagree": 0}, "mean_difference": 0.01, "mean_absolute_difference_as_percent_of_the_mean_size": 17.5, "mean_absolute_difference_in_changes_between_members_as_percent_of_their_mean_size": 17.5}, "PBEsol against r²SCAN": {"on_each_member's_sign": {"agree": 1, "disagree": 0, "too_close_to_tell": 1}, "on_each_pair's_order": {"agree": 1, "disagree": 0}, "mean_difference": -0.145, "mean_absolute_difference_as_percent_of_the_mean_size": 50.9, "mean_absolute_difference_in_changes_between_members_as_percent_of_their_mean_size": 5.3}}}, {"quantity": "C 1s binding energy from the clean face's vacuum level, in eV", "methods_and_checks": ["Plane-wave PAW DFT in VASP 6.6.1, as the difference of total energies with and without a core hole, corrected on a surface for the hole's periodic images. Each functional takes the same structure, which r²SCAN+rVV10 in our DFT code relaxed, mostly from a learned potential's proposal. Each element's binding energies are tied to one measured line, so the functionals' agreement on their size shows little, and it's their changes between members that test them. The runs have a frozen core, and on our test molecules r²SCAN's 2p shifts of Al, Si, P and S were on average 6 to 7% larger than all-electron PySCF's, by up to 0.6 eV, and some metals' were off by as large a share or more. A small shift whose initial- and final-state parts nearly cancel can be off by a larger one. A member with unlike atoms of an element gives the sort that its note names. Unless the quantity names an element, that atom can be of another element from one member to the next, as the one that binds comes first. Outside metals each face has its own zero, its vacuum level, so a change of binding energy between faces includes that of their potentials, and spectra wouldn't show it as it stands. Members can differ in their site and coverage, and their own records have the known errors."], "members": [{"member": "MgCp2", "note": "1s of C in MgCp2, bonded to H and 2 C, and to Si of the surface; its own record has a doubt; its sort is unchecked against measurements", "r²SCAN": 289.9, "HSE06": 289.93, "PBEsol": 289.89}, {"member": "RuCp2", "note": "1s of C in RuCp2, bonded to H and 2 C, and to Si of the surface; its own record has a doubt; its sort is unchecked against measurements", "r²SCAN": 289.2, "HSE06": 289.24, "PBEsol": 289.28}], "agreement": {"margin": 0.1, "all methods": {"on_each_member's_sign": {"agree": 2, "disagree": 0}, "on_each_pair's_order": {"agree": 1, "disagree": 0}}, "HSE06 against r²SCAN": {"on_each_member's_sign": {"agree": 2, "disagree": 0}, "on_each_pair's_order": {"agree": 1, "disagree": 0}, "mean_difference": 0.035, "mean_absolute_difference_as_percent_of_the_mean_size": 0.0, "mean_absolute_difference_in_changes_between_members_as_percent_of_their_mean_size": 1.4}, "PBEsol against r²SCAN": {"on_each_member's_sign": {"agree": 2, "disagree": 0}, "on_each_pair's_order": {"agree": 1, "disagree": 0}, "mean_difference": 0.035, "mean_absolute_difference_as_percent_of_the_mean_size": 0.0, "mean_absolute_difference_in_changes_between_members_as_percent_of_their_mean_size": 12.9}}}, {"quantity": "shift from the substrate's own line, of a surface atom that the species has changed, in eV", "methods_and_checks": ["Plane-wave PAW DFT in VASP 6.6.1, as the difference of total energies with and without a core hole, corrected on a surface for the hole's periodic images. Each functional takes the same structure, which r²SCAN+rVV10 in our DFT code relaxed, mostly from a learned potential's proposal. Each element's binding energies are tied to one measured line, so the functionals' agreement on their size shows little, and it's their changes between members that test them. The runs have a frozen core, and on our test molecules r²SCAN's 2p shifts of Al, Si, P and S were on average 6 to 7% larger than all-electron PySCF's, by up to 0.6 eV, and some metals' were off by as large a share or more. A small shift whose initial- and final-state parts nearly cancel can be off by a larger one. A member with unlike atoms of an element gives the sort that its note names. Unless the quantity names an element, that atom can be of another element from one member to the next, as the one that binds comes first. Outside metals each face has its own zero, its vacuum level, so a change of binding energy between faces includes that of their potentials, and spectra wouldn't show it as it stands. Members can differ in their site and coverage, and their own records have the known errors."], "members": [{"member": "MgCp2", "note": "2p3/2 of surface Si bonded to 3 Si, and to C of the species; its own record has a doubt; its sort is unchecked against measurements", "r²SCAN": 0.37, "HSE06": 0.39, "PBEsol": 0.35}, {"member": "RuCp2", "note": "2p3/2 of surface Si bonded to 3 Si, and to C of the species; its own record has a doubt; its sort is unchecked against measurements", "r²SCAN": -0.17, "HSE06": -0.17, "PBEsol": -0.16}], "agreement": {"margin": 0.1, "all methods": {"on_each_member's_sign": {"agree": 2, "disagree": 0}, "on_each_pair's_order": {"agree": 1, "disagree": 0}}, "HSE06 against r²SCAN": {"on_each_member's_sign": {"agree": 2, "disagree": 0}, "on_each_pair's_order": {"agree": 1, "disagree": 0}, "mean_difference": 0.01, "mean_absolute_difference_as_percent_of_the_mean_size": 3.7, "mean_absolute_difference_in_changes_between_members_as_percent_of_their_mean_size": 3.7}, "PBEsol against r²SCAN": {"on_each_member's_sign": {"agree": 2, "disagree": 0}, "on_each_pair's_order": {"agree": 1, "disagree": 0}, "mean_difference": -0.005, "mean_absolute_difference_as_percent_of_the_mean_size": 5.6, "mean_absolute_difference_in_changes_between_members_as_percent_of_their_mean_size": 5.6}}}]}